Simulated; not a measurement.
{"formula": "MgGeO3", "space_group": "C2/c", "property": "point defect", "of": {"defect": "F on O's site", "site": ["O", "8f", 0.1172, 0.2566, 0.1182]}, "method": {"name": "r²SCAN supercell at one k-point, searched from several starting structures in PBEsol, corrected for its size, and set against HSE06's band edges", "program": "VASP 6.6.1, with our DFT code for the band edges and the permittivity, and pydefect 0.10.1 for the correction", "known_error": "Twenty donors' levels were 0.15 eV from measured ones on average, but the seven deeper than 0.1 eV were 0.4 off and the worst 1.4; formation energies were 0.5 eV off for Schottky and Frenkel pairs, nearly all in halides, and a like calculation of neutral oxygen vacancies was 0.8 eV off."}, "notes": ["The remaining notes are on the crystal's structure and ground state.", "The gap in r²SCAN is typically 20 to 30% too narrow, by our tests."], "caution": "Some of these results are doubtful; see the notes after them.", "structure": {"cell": {"a": 9.604, "b": 8.931, "c": 5.163, "beta": 100.84}, "sites": [["Mg", "4e", 0, 0.0926, 0.25], ["Mg", "4e", 0, 0.7305, 0.25], ["Ge", "8f", 0.1997, 0.4052, 0.29], ["O", "8f", 0.116, 0.0904, 0.6309], ["O", "8f", 0.1172, 0.2566, 0.1182], ["O", "8f", 0.1389, 0.4302, 0.5981]], "relaxed_in": "r²SCAN", "starting_structure": "a measured one from the Crystallography Open Database"}, "values": {"host_band_gap_eV": 4.59, "stable_charges": [1, 0, -1], "transition_levels": [{"charges": "+1/0", "above_valence_band_eV": 3.73, "below_conduction_band_eV": 0.86}, {"charges": "0/-1", "above_valence_band_eV": 3.76, "below_conduction_band_eV": 0.83}], "formation_energy_with_fermi_level_at_valence_band_top_eV": {"+1": -1.85, "0": 1.87, "-1": 5.64}, "formation_energy_with_fermi_level_in_mid_gap_eV": 0.44, "growth_for_these_energies": {"favours_the_defect": "most", "chemical_potentials_from_elements_at_0_K_eV": {"F": -3.96, "O": -2.73}, "in_equilibrium_with": ["elemental Ge", "solid GeO₂ from the Materials Project", "solid MgF₂ from the Materials Project"]}, "unpaired_electrons": {"+1": 0, "0": 1, "-1": 0}, "capture_of_a_carrier": {"charge_before": 0, "captures": "hole", "zero_phonon_line_eV": 3.73, "relaxation_energy_eV": 1.89, "mean_phonon_energy_meV": 59, "huang_rhys_factor": 32.1, "classical_barrier_to_nonradiative_capture_eV": 0.45, "emission_peak_if_radiative_eV": 1.84, "emission_width_at_300_K_eV": 0.87}}, "ground_state": {"method": "r²SCAN", "program": "our DFT code", "energy_above_hull_meV_per_atom": 0, "magnetic_order": "none"}, "notes_on_the_results": {"notes": ["Charges from +1 to −1 were calculated, in a supercell of 80 atoms whose images lie 10.0 Å apart. There, at one mean-value k-point, away from Γ, VASP relaxed eleven defect structures with PBEsol, and then, with r²SCAN, the best at each charge that the defect held. A relaxation stops, often at its first step in the second functional, once it is predicted to gain under 4 meV more in the first or 8 meV in the second, and that gain is counted. One that runs out of steps may have up to 50 meV left. The size correction (after Kumagai and Oba) uses a static permittivity of 7.5 to 9.0 by axis. Of three sites it is on the one that is lowest at a charge of +1, by 0.32 and 0.95 eV in PBEsol. Its other charges were started only there, and on another site its levels may differ.", "Aligned by the mean electrostatic potential, HSE06's valence-band top lies 0.84 eV below r²SCAN's, and its conduction-band bottom 0.30 eV above r²SCAN's, whose gap is 3.45 eV with the supercell's settings. Unless it is said below, a deep level stays put while those edges move, so its depth changes by that edge's shift.", "At a charge of +1, it has 1 Ge at 1.83 Å and 2 Mg at 2.18 to 2.22 Å, where O had 1 Ge at 1.71 Å and 2 Mg at 2.03 Å. At a charge of 0, with one unpaired electron and 41% of the atoms' spin on one Ge, it has 2 Mg at 1.94 to 2.03 Å and 1 Ge at 2.09 Å, where O had 1 Ge at 1.71 Å and 2 Mg at 2.03 Å, and lies 0.3 Å off the site. At a charge of −1, it has 2 Mg at 1.88 to 1.99 Å and 1 Ge at 2.20 Å, where O had 1 Ge at 1.71 Å and 2 Mg at 2.03 Å, and lies 0.4 Å off the site.", "At a charge of 0 the defect can capture a hole from the valence-band top, which frees 3.73 eV. The atoms then move, by 3.5 amu^½ Å in mass-weighted distance, and give 1.89 eV to phonons, so the emission peaks at 1.84 eV. Of that relaxation, 0.37 eV is the correction for the cell's size, mostly for the ions' polarisation beyond it. The motion and its forces are only those within the cell. By the forces that set off that motion, the phonons' mean energy is 59 meV, and so the Huang–Rhys factor is 32. That makes the band 0.78 eV wide at half its height in the cold, and 0.87 eV at 300 K. The two states' parabolas cross 0.45 eV up, which is the classical barrier to capture without light. Any error in HSE06's gap passes into these energies. Stiff modes rule the phonons' mean energy, so the Huang–Rhys factor is a lower bound. The hole is taken from its band's edge, though by this method it first traps itself in this crystal, by 0.70 eV, which would lower the zero-phonon line by as much. In our tests in GaN, this method's emission peaks were 0.15 to 0.9 eV too low.", "F₂ and O₂ are taken as no richer than at 1000 K and 1 bar, and all else is at 0 K. With the Fermi level less than 1.85 eV above the valence-band top its energy is below zero, so it would form until it had pushed the Fermi level back.", "The charge 0 is stable by only 0.02 eV, which is within this method's error, so it may not be stable at all. Only the nearest neighbours are listed, so longer bonds may be left out. HSE06 often makes so wide a gap too narrow, by a few tenths of an eV or, in the widest, by over 2 eV, so levels may lie further from one edge or both than is given, and one just inside the true gap may be missed. The edges' error also passes into the formation energies of charged states, and of those with a shallow or localised carrier."]}, "run_times": {"this_property": ["Our DFT code, r²SCAN single point (20 atoms, 48 k-points): 9 s on 4 vCPUs (AMD EPYC).", "Our DFT code, HSE06 single point with band energies (20 atoms, 30 k-points, bands at 1 k-point): 48 s on 16 vCPUs (AMD EPYC).", "Our DFT code, r²SCAN single point with band energies (20 atoms, 90 k-points, bands at 4 k-points): 15 s on 4 vCPUs (AMD EPYC).", "Our DFT code, r²SCAN DFPT Γ-point phonons, permittivity and Born charges with their ground state (20 atoms, 48 k-points, further k-points of its own for the field's response): 42 s on 16 vCPUs (AMD EPYC).", "pydefect, finite-size charge corrections, 12 runs: 2 to 3 s each on 4 vCPUs (Intel Xeon), summing to 28 s.", "Its runs, timed or not, include those on the perfect crystal, and any on an element, but not those behind its hull of competing phases."]}}